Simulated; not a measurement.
{"formula": "Ag2InGaS4", "space_group": "I-4", "property": "band gap", "method": {"name": "HSE06, without phonons or spin–orbit coupling, but for the values that name the coupling", "program": "dft", "known_error": "In our tests on 80 compounds of Cu or Ag, HSE06 missed the measured gap by 0.35 eV on average, and was usually too narrow."}, "values": {"band_gap_eV": 1.83, "gap_type": "direct", "valence_top_at": "Γ", "conduction_bottom_at": "Γ", "least_direct_gap_eV": 1.83, "band_gap_with_spin_orbit_eV": 1.82}, "structure": {"cell": {"a": 5.824, "c": 10.872}, "sites": [["Ag", "2a", 0, 0, 0], ["Ag", "2c", 0, 0.5, 0.25], ["In", "2b", 0, 0, 0.5], ["Ga", "2d", 0, 0.5, 0.75], ["S", "8g", 0.2244, 0.2653, 0.6316]], "relaxed_in": "r²SCAN", "starting_structure": "a calculated one from the Materials Project"}, "ground_state": {"method": "r²SCAN", "program": "dft", "energy_above_hull_meV_per_atom": 0, "band_gap_eV": 1.17, "magnetic_order": "none"}, "notes_on_the_results": {"notes": ["The gap with spin–orbit coupling is HSE06's, less the 0.01 eV that the coupling takes from the gap in r²SCAN on this structure."]}, "run_times": {"this_property": ["HSE06 single point (8 atoms, 75 k-points): 77 s on 16 vCPUs (Intel Xeon).", "r²SCAN+SOC single point with band energies (8 atoms, 4×4×4 k-mesh, with a search for the band edges): 71 s on 16 vCPUs (Intel Xeon).", "Together these used 39 vCPU-minutes.", "Of these, the runs added for a study of the band edges with spin–orbit coupling used 19 vCPU-minutes."]}}